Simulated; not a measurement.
{"material": "PbHf₀.₅Ti₀.₅O₃/SrTiO₃ on SrTiO₃(001)", "family": "junctions of perovskite oxides", "design": {"substrate": "SrTiO3", "face": "001", "first": "PbHf0.5Ti0.5O3", "second": "SrTiO3"}, "junction": "PbHf₀.₅Ti₀.₅O₃/SrTiO₃ on SrTiO₃(001)", "structure": "perovskite", "substrate": "SrTiO₃", "face": "(001)", "method": {"program": "dft", "version": "0.2.0 for most permittivities and relaxations of superlattices", "settings": "PAW at 520 eV. Each layer is relaxed in r²SCAN as a strained bulk crystal. Its band edges are those of a dielectric-dependent hybrid, which is PBE0 with its share of exact exchange set once to the inverse of the layer's electronic permittivity in r²SCAN. r²SCAN adds the shifts from a finer k-mesh and from spin–orbit coupling. The potentials at the atoms of an r²SCAN superlattice line up the two layers, whose middles are held while the interfaces relax, and the barriers are the mean of its two interfaces'."}, "check_against_measurements": {"summary": "The barrier for holes was compared with five measured junctions (Schafranek et al., 2011; Treske et al., 2015; Baniecki et al., 2017; Kim et al., 2019; Hoffmann et al., 2026), which are too few for a verdict. Two of the five are photoemission values that their authors think 0.3 and 0.4 eV too small, and two more junctions were left out since laboratories disagree. Its mean error was 0.58 eV in a value, more than the measured values' mean size of 0.34 eV, and 0.43 eV in a change between two junctions, which beats predicting no change (0.73 eV) only through one of the five. Two barriers calculated as 1.1 eV were measured as 0.16 and 0.30 eV, and one calculated as −0.54 eV as 0.15 eV. HSE06, which hadn't been chosen beforehand, did better on the same five, with 0.37 eV in a value and 0.16 eV in a change. The barrier for electrons did worse than predicting no change, with a mean error of 1.2 eV on six junctions, whose values were derived from valence offsets and gaps, or from tunnelling fits that their authors call underestimates (Kim et al., 2017 and 2019; Cho et al., 2021). Alloys and the gaps are unchecked.", "properties": {"barrier for holes": {"bar": "missed, with too few cases, an error in a change of 0.43 eV, against a bar of 0.35 and 0.73 for predicting no change, and an error in a value of 0.58 eV, against a bar of 0.17", "least_change_taken_as_resolved": "0.75 eV"}}, "failed": {"barrier for electrons": "an error in a change of 0.83 eV, against a bar of 0.13 and 0.27 for predicting no change"}}, "warnings": "An alloy is one small ordered cell, the interfaces are undoped, and the atoms don't vibrate. Whether a layer could be grown, or would relax its strain, separate or take another structure, is untested. Each bulk layer keeps a centre of inversion, so a ferroelectric is calculated unpolarised. The superlattice's free planes can polarise. In five junctions with a titanate, barring their moves in the plane changed the r²SCAN line-up by up to 0.05 eV. Relaxed in the DFT code's r²SCAN, eleven alloys' lattice constants lay from 0.1% below to 0.8% above the interpolated ones, so an alloy's strains can be out by that much. Two B cations in equal amounts are in rock-salt order, whose gap may be far from a random alloy's. The layers share an AO plane at one interface and a BO₂ plane at the other, and the barriers are the mean of the two. Those planes leave no charge even where the cations' valences differ, so any electron gas is left out.", "definitions": "The barrier for electrons is the second layer's conduction edge less the first's, and that for holes is the first's valence edge less the second's. Of the four methods, the last is the result, and the only one that the check against measurements speaks of. The substrate only sets the lattice in the plane. Strain is positive under tension, against a lattice that in an alloy is interpolated linearly between calculated ones.", "barriers_from_the_first_layer_into_the_second_eV": {"r²SCAN": {"electrons": -0.681, "holes": 0.571}, "HSE06": {"electrons": -0.656, "holes": 0.859}, "dielectric-dependent hybrid": {"electrons": -0.621, "holes": 0.898}, "that hybrid with spin–orbit coupling": {"electrons": -0.505, "holes": 0.888}}, "calculated_alignment": "staggered (type II)", "layers": [{"material": "PbHf₀.₅Ti₀.₅O₃", "is_an_ordered_model_of_an_alloy": true, "strains_along_the_cell_vectors_in_the_plane_percent": [-2.9, -2.9], "principal_strains_in_the_plane_percent": [-2.9, -2.9], "strain_along_the_growth_percent": 2.96, "mean_bonds_A": {"Hf–O": 2.069, "Ti–O": 1.961}, "mean_B_O_B_angles_degrees": {"in the plane": 158.9, "across the plane": 178.0}, "electronic_permittivity_r2scan": 6.66, "share_of_exact_exchange": 0.15, "orbitals_of_the_edges_r2scan": {"valence": {"O 2p": 0.739, "Pb 6s": 0.255}, "conduction": {"O 2p": 0.021, "Hf 5d": 0.175, "Ti 3d": 0.781, "Pb 6p": 0.023}}, "gap_eV": {"r²SCAN": 2.415, "HSE06": 3.181, "dielectric-dependent hybrid": 3.18, "that hybrid with spin–orbit coupling": 3.064}, "structure_before_relaxing_A": {"symbols": ["O", "O", "O", "O", "O", "O", "O", "O", "O", "O", "O", "O", "Hf", "Ti", "Ti", "Hf", "Pb", "Pb", "Pb", "Pb"], "cell": [[5.524, 0.0, 0.0], [0.0, 5.524, 0.0], [0.0, 0.0, 8.189349]], "positions": [[1.2429, 1.5191, -0.20472], [4.0049, 1.2429, 0.20472], [1.5191, 4.2811, -0.20472], [4.2811, 4.0049, 0.20472], [0.276219, 0.0, 2.047337], [2.485781, 2.762, 2.047337], [1.5191, 1.2429, 4.299395], [4.2811, 1.5191, 3.889955], [1.2429, 4.0049, 4.299395], [4.0049, 4.2811, 3.889955], [-0.276219, 0.0, 6.142012], [3.038219, 2.762, 6.142012], [0.0, 0.0, 0.0], [2.762, 2.762, 0.0], [0.0, 0.0, 4.094675], [2.762, 2.762, 4.094675], [2.762, 0.0, 2.047337], [0.0, 2.762, 2.047337], [2.762, 0.0, 6.142012], [0.0, 2.762, 6.142012]]}, "structure_after_relaxing_A": {"symbols": ["O", "O", "O", "O", "O", "O", "O", "O", "O", "O", "O", "O", "Hf", "Ti", "Ti", "Hf", "Pb", "Pb", "Pb", "Pb"], "cell": [[5.524, 0.0, 0.0], [0.0, 5.524, 0.0], [0.006979, -0.01262, 8.284494]], "positions": [[1.17439, 1.667863, 8.269839], [3.843484, 1.167392, 0.021869], [1.687495, 4.343988, 8.262625], [4.356589, 3.843517, 0.014655], [0.036178, -0.013268, 2.112783], [2.729311, 2.768958, 2.029464], [1.598079, 1.075207, 4.156902], [4.446006, 1.588298, 4.120378], [1.084974, 3.923082, 4.164116], [3.9329, 4.436173, 4.127592], [5.494801, 0.000648, 6.171711], [2.801668, 2.742422, 6.25503], [-0.0, 0.0, -0.0], [2.762, 2.762, 0.0], [0.00349, -0.00631, 4.142247], [2.76549, 2.75569, 4.142247], [2.75272, -0.00835, 2.071762], [0.012769, 2.76404, 2.070486], [2.778259, -0.00427, 6.212733], [-0.00579, 2.74734, 6.214009]]}}, {"material": "SrTiO₃", "is_an_ordered_model_of_an_alloy": false, "strains_along_the_cell_vectors_in_the_plane_percent": [0.0, 0.0], "principal_strains_in_the_plane_percent": [0.0, 0.0], "strain_along_the_growth_percent": -0.07, "mean_bonds_A": {"Ti–O": 1.955}, "mean_B_O_B_angles_degrees": {"in the plane": 174.8, "across the plane": 172.7}, "electronic_permittivity_r2scan": 5.65, "share_of_exact_exchange": 0.177, "orbitals_of_the_edges_r2scan": {"valence": {"O 2p": 0.995, "Ti 3d": 0.005}, "conduction": {"Ti 3d": 1.0}}, "gap_eV": {"r²SCAN": 2.306, "HSE06": 3.384, "dielectric-dependent hybrid": 3.457, "that hybrid with spin–orbit coupling": 3.447}, "structure_before_relaxing_A": {"symbols": ["O", "O", "O", "O", "O", "O", "O", "O", "O", "O", "O", "O", "Ti", "Ti", "Ti", "Ti", "Sr", "Sr", "Sr", "Sr"], "cell": [[5.524, 0.0, 0.0], [0.0, 5.524, 0.0], [0.0, 0.0, 7.812]], "positions": [[1.2429, 1.5191, -0.195303], [4.0049, 1.2429, 0.195303], [1.5191, 4.2811, -0.195303], [4.2811, 4.0049, 0.195303], [0.276196, 0.0, 1.953], [2.485804, 2.762, 1.953], [1.2429, 1.5191, 4.101303], [4.0049, 1.2429, 3.710697], [1.5191, 4.2811, 4.101303], [4.2811, 4.0049, 3.710697], [-0.276196, 0.0, 5.859], [3.038196, 2.762, 5.859], [0.0, 0.0, 0.0], [2.762, 2.762, 0.0], [0.0, 0.0, 3.906], [2.762, 2.762, 3.906], [2.762, 0.0, 1.953], [0.0, 2.762, 1.953], [2.762, 0.0, 5.859], [0.0, 2.762, 5.859]]}, "structure_after_relaxing_A": {"symbols": ["O", "O", "O", "O", "O", "O", "O", "O", "O", "O", "O", "O", "Ti", "Ti", "Ti", "Ti", "Sr", "Sr", "Sr", "Sr"], "cell": [[5.524, 0.0, 0.0], [0.0, 5.524, 0.0], [0.0, 0.0, 7.806598]], "positions": [[1.380011, 1.382032, 7.718395], [4.142011, 1.379968, 0.088204], [1.381989, 4.144032, 7.718395], [4.143989, 4.141968, 0.088204], [0.123908, 0.000296, 1.95165], [2.638092, 2.762296, 1.95165], [1.380011, 1.382032, 3.991503], [4.142011, 1.379968, 3.815095], [1.381989, 4.144032, 3.991503], [4.143989, 4.141968, 3.815095], [5.400092, -0.000296, 5.854949], [2.885908, 2.761704, 5.854949], [0.0, -0.0, -0.0], [2.762, 2.762, -0.0], [0.0, -0.0, 3.903299], [2.762, 2.762, 3.903299], [2.764419, -0.000317, 1.95165], [-0.002419, 2.761683, 1.95165], [2.759581, 0.000317, 5.854949], [0.002419, 2.762317, 5.854949]]}}], "superlattice": {"thicknesses_A": {"PbHf₀.₅Ti₀.₅O₃": 22.8, "SrTiO₃": 25.4}, "atoms_held": [1, 3, 6, 8, 11, 14, 17, 20, 23, 26, 29, 31, 34, 36, 39, 42, 45, 48, 51, 53, 56, 59, 63, 66, 70, 73, 76, 79, 82, 85, 89, 92, 95, 98, 102, 105, 108, 111, 115, 118], "structure_before_relaxing_A": {"symbols": ["O", "O", "O", "O", "O", "O", "O", "O", "O", "O", "O", "O", "O", "O", "O", "O", "O", "O", "O", "O", "O", "O", "O", "O", "O", "O", "O", "O", "O", "O", "O", "O", "O", "Hf", "Hf", "Hf", "Ti", "Ti", "Ti", "Ti", "Ti", "Hf", "Hf", "Hf", "Pb", "Pb", "Pb", "Pb", "Pb", "Pb", "Pb", "Pb", "Pb", "Pb", "Pb", "O", "O", "O", "O", "O", "O", "O", "O", "O", "O", "O", "O", "O", "O", "O", "O", "O", "O", "O", "O", "O", "O", "O", "O", "O", "O", "O", "O", "O", "O", "O", "O", "O", "O", "O", "O", "O", "O", "O", "Ti", "Ti", "Ti", "Ti", "Ti", "Ti", "Ti", "Ti", "Ti", "Ti", "Ti", "Ti", "Ti", "Sr", "Sr", "Sr", "Sr", "Sr", "Sr", "Sr", "Sr", "Sr", "Sr", "Sr", "Sr", "Sr"], "cell": [[5.524, 0.0, 0.0], [0.0, 5.524, 0.0], [0.019192, -0.034705, 48.153802]], "positions": [[1.186603, 1.645778, 48.139147], [1.17439, 1.667863, 8.269839], [1.181369, 1.655243, 16.554333], [3.850463, 1.154772, 8.306363], [3.857442, 1.142152, 16.590857], [1.699708, 4.321903, 48.131933], [1.687495, 4.343988, 8.262625], [1.694474, 4.331368, 16.547119], [4.363568, 3.830897, 8.299149], [4.370547, 3.818277, 16.583643], [0.036178, 5.510732, 2.112783], [0.043157, 5.498112, 10.397277], [0.050136, 5.485492, 18.681771], [2.729311, 2.768958, 2.029464], [2.73629, 2.756338, 10.313958], [2.743269, 2.743718, 18.598452], [1.598079, 1.075207, 4.156902], [1.605058, 1.062587, 12.441396], [1.612037, 1.049967, 20.72589], [4.446006, 1.588298, 4.120378], [4.452985, 1.575678, 12.404872], [4.459964, 1.563058, 20.689366], [1.084974, 3.923082, 4.164116], [1.091953, 3.910462, 12.44861], [1.098932, 3.897842, 20.733104], [3.9329, 4.436173, 4.127592], [3.939879, 4.423553, 12.412086], [3.946858, 4.410933, 20.69658], [5.494801, 0.000648, 6.171711], [5.50178, 5.512028, 14.456205], [2.801668, 2.742422, 6.25503], [2.808647, 2.729802, 14.539524], [2.815626, 2.717182, 22.824018], [-0.0, 0.0, -0.0], [0.006979, 5.51138, 8.284494], [0.013958, 5.49876, 16.568988], [2.768979, 2.74938, 8.284494], [2.775958, 2.73676, 16.568988], [0.00349, 5.51769, 4.142247], [0.010469, 5.50507, 12.426741], [0.017448, 5.49245, 20.711235], [2.76549, 2.75569, 4.142247], [2.772469, 2.74307, 12.426741], [2.779448, 2.73045, 20.711235], [2.75272, 5.51565, 2.071762], [2.759699, 5.50303, 10.356256], [2.766678, 5.49041, 18.64075], [0.012769, 2.76404, 2.070486], [0.019748, 2.75142, 10.35498], [0.026727, 2.7388, 18.639474], [2.778259, -0.00427, 6.212733], [2.785238, 5.50711, 14.497227], [5.51821, 2.74734, 6.214009], [5.525189, 2.73472, 14.498503], [5.532168, 2.7221, 22.782997], [1.399203, 1.347327, 24.645805], [1.399203, 1.347327, 32.452403], [1.399203, 1.347327, 40.259001], [4.161203, 1.345263, 24.822212], [4.161203, 1.345263, 32.62881], [4.161203, 1.345263, 40.435408], [4.142011, 1.379968, 0.088204], [1.401181, 4.109327, 24.645805], [1.401181, 4.109327, 32.452403], [1.401181, 4.109327, 40.259001], [4.163181, 4.107263, 24.822212], [4.163181, 4.107263, 32.62881], [4.163181, 4.107263, 40.435408], [4.143989, 4.141968, 0.088204], [0.1431, 5.489591, 26.685658], [0.1431, 5.489591, 34.492256], [0.1431, 5.489591, 42.298854], [2.657284, 2.727591, 26.685658], [2.657284, 2.727591, 34.492256], [2.657284, 2.727591, 42.298854], [1.399203, 1.347327, 28.725511], [1.399203, 1.347327, 36.532109], [1.399203, 1.347327, 44.338707], [4.161203, 1.345263, 28.549103], [4.161203, 1.345263, 36.355701], [4.161203, 1.345263, 44.162299], [1.401181, 4.109327, 28.725511], [1.401181, 4.109327, 36.532109], [1.401181, 4.109327, 44.338707], [4.163181, 4.107263, 28.549103], [4.163181, 4.107263, 36.355701], [4.163181, 4.107263, 44.162299], [5.419284, 5.488999, 22.782359], [5.419284, 5.488999, 30.588957], [5.419284, 5.488999, 38.395555], [5.419284, 5.488999, 46.202153], [2.9051, 2.726999, 30.588957], [2.9051, 2.726999, 38.395555], [2.9051, 2.726999, 46.202153], [0.019192, 5.489295, 24.734008], [0.019192, 5.489295, 32.540606], [0.019192, 5.489295, 40.347204], [2.781192, 2.727295, 24.734008], [2.781192, 2.727295, 32.540606], [2.781192, 2.727295, 40.347204], [2.762, 2.762, -0.0], [0.019192, 5.489295, 28.637307], [0.019192, 5.489295, 36.443905], [0.019192, 5.489295, 44.250503], [2.781192, 2.727295, 28.637307], [2.781192, 2.727295, 36.443905], [2.781192, 2.727295, 44.250503], [2.783611, 5.488978, 26.685658], [2.783611, 5.488978, 34.492256], [2.783611, 5.488978, 42.298854], [0.016773, 2.726978, 26.685658], [0.016773, 2.726978, 34.492256], [5.540773, 2.726978, 42.298854], [2.778773, 5.489612, 22.782359], [2.778773, 5.489612, 30.588957], [2.778773, 5.489612, 38.395555], [2.778773, 5.489612, 46.202153], [0.021611, 2.727612, 30.588957], [0.021611, 2.727612, 38.395555], [0.021611, 2.727612, 46.202153]]}, "structure_after_relaxing_A": {"symbols": ["O", "O", "O", "O", "O", "O", "O", "O", "O", "O", "O", "O", "O", "O", "O", "O", "O", "O", "O", "O", "O", "O", "O", "O", "O", "O", "O", "O", "O", "O", "O", "O", "O", "Hf", "Hf", "Hf", "Ti", "Ti", "Ti", "Ti", "Ti", "Hf", "Hf", "Hf", "Pb", "Pb", "Pb", "Pb", "Pb", "Pb", "Pb", "Pb", "Pb", "Pb", "Pb", "O", "O", "O", "O", "O", "O", "O", "O", "O", "O", "O", "O", "O", "O", "O", "O", "O", "O", "O", "O", "O", "O", "O", "O", "O", "O", "O", "O", "O", "O", "O", "O", "O", "O", "O", "O", "O", "O", "O", "Ti", "Ti", "Ti", "Ti", "Ti", "Ti", "Ti", "Ti", "Ti", "Ti", "Ti", "Ti", "Ti", "Sr", "Sr", "Sr", "Sr", "Sr", "Sr", "Sr", "Sr", "Sr", "Sr", "Sr", "Sr", "Sr"], "cell": [[5.524, 0.0, 0.0], [0.0, 5.524, 0.0], [0.019192, -0.034705, 48.153802]], "positions": [[1.184079, 1.641614, 48.129568], [1.17439, 1.667863, 8.269839], [1.1775, 1.659496, 16.550744], [3.850463, 1.154772, 8.306363], [3.856861, 1.144088, 16.592427], [1.696086, 4.319574, 48.121698], [1.687495, 4.343988, 8.262625], [1.695529, 4.333673, 16.543156], [4.363568, 3.830897, 8.299149], [4.371279, 3.817774, 16.586275], [0.053038, 5.512658, 2.162798], [0.043157, 5.498112, 10.397277], [0.065006, 5.485773, 18.685753], [2.707771, 2.778971, 2.05592], [2.73629, 2.756338, 10.313958], [2.731789, 2.745693, 18.588873], [1.598059, 1.074225, 4.184584], [1.605058, 1.062587, 12.441396], [1.627573, 1.037897, 20.770911], [4.446438, 1.587684, 4.138314], [4.452985, 1.575678, 12.404872], [4.468659, 1.570556, 20.689731], [1.085297, 3.9218, 4.190874], [1.091953, 3.910462, 12.44861], [1.09904, 3.897659, 20.756108], [3.932123, 4.435195, 4.144034], [3.939879, 4.423553, 12.412086], [3.931193, 4.427755, 20.712326], [5.493, 0.000578, 6.184725], [5.50178, 5.512028, 14.456205], [2.805857, 2.749854, 6.268114], [2.808647, 2.729802, 14.539524], [2.844333, 2.729272, 22.774935], [-0.001631, -0.003421, 0.077192], [0.006979, 5.51138, 8.284494], [0.01363, 5.499509, 16.574443], [2.768979, 2.74938, 8.284494], [2.774823, 2.737292, 16.557765], [0.005588, 5.512249, 4.175131], [0.010469, 5.50507, 12.426741], [0.012686, 5.492724, 20.734634], [2.766426, 2.749381, 4.158094], [2.772469, 2.74307, 12.426741], [2.779952, 2.728476, 20.685098], [2.749754, 5.49665, 2.095992], [2.759699, 5.50303, 10.356256], [2.759808, 5.490665, 18.655795], [0.021812, 2.749853, 2.094518], [0.019748, 2.75142, 10.35498], [0.02868, 2.740852, 18.631123], [2.776967, -0.017034, 6.225125], [2.785238, 5.50711, 14.497227], [5.515693, 2.740497, 6.224774], [5.525189, 2.73472, 14.498503], [5.531531, 2.723149, 22.773827], [1.346075, 1.399087, 24.704713], [1.399203, 1.347327, 32.452403], [1.374111, 1.372478, 40.260703], [4.090913, 1.274367, 24.799335], [4.161203, 1.345263, 32.62881], [4.136533, 1.320813, 40.416564], [3.836394, 1.157413, 0.048351], [1.472579, 4.182974, 24.702318], [1.401181, 4.109327, 32.452403], [1.425741, 4.134864, 40.258026], [4.214864, 4.057387, 24.802496], [4.163181, 4.107263, 32.62881], [4.188201, 4.083183, 40.414233], [4.362259, 3.835549, 0.042749], [0.102976, 5.488955, 26.684774], [0.1431, 5.489591, 34.492256], [0.115712, 5.486067, 42.277927], [2.696309, 2.726975, 26.688629], [2.657284, 2.727591, 34.492256], [2.685126, 2.730803, 42.282182], [1.437438, 1.309083, 28.709787], [1.399203, 1.347327, 36.532109], [1.4617, 1.287516, 44.272598], [4.199415, 1.382874, 28.568425], [4.161203, 1.345263, 36.355701], [4.221506, 1.407628, 44.161731], [1.364677, 4.070802, 28.709059], [1.401181, 4.109327, 36.532109], [1.341833, 4.04901, 44.279171], [4.126129, 4.143226, 28.569409], [4.163181, 4.107263, 36.355701], [4.103028, 4.167371, 44.168199], [5.486913, 5.49491, 22.739859], [5.430323, 5.490016, 30.590115], [5.419284, 5.488999, 38.395555], [5.475105, 5.494646, 46.157962], [2.8944, 2.727857, 30.590685], [2.9051, 2.726999, 38.395555], [2.845357, 2.720496, 46.189232], [0.024556, 5.487583, 24.722566], [0.019192, 5.489295, 32.540606], [0.015683, 5.490722, 40.333312], [2.781231, 2.725771, 24.744657], [2.781192, 2.727295, 32.540606], [2.78446, 2.729391, 40.340658], [2.765825, 2.757385, 0.019368], [0.016377, 5.487214, 28.63402], [0.019192, 5.489295, 36.443905], [0.020835, 5.490707, 44.217538], [2.785374, 2.725238, 28.642764], [2.781192, 2.727295, 36.443905], [2.776245, 2.728113, 44.237005], [2.780806, 5.48738, 26.695981], [2.783611, 5.488978, 34.492256], [2.779526, 5.49283, 42.273383], [0.020909, 2.725135, 26.685587], [0.016773, 2.726978, 34.492256], [5.54417, 2.731054, 42.272929], [2.782621, 5.486312, 22.81593], [2.779088, 5.484481, 30.590764], [2.778773, 5.489612, 38.395555], [2.784901, 5.492432, 46.127017], [0.022059, 2.722453, 30.589331], [0.021611, 2.727612, 38.395555], [0.013836, 2.72878, 46.127276]]}}, "run_times": ["r²SCAN relaxation of a strained layer in the DFT code, 2 runs (20 atoms): 56 to 73 s each on 16 vCPUs (AMD EPYC).", "r²SCAN bands and permittivity of a strained layer in the DFT code (20 atoms): 169 s on 16 vCPUs (AMD EPYC).", "r²SCAN, HSE06, dielectric-dependent hybrid and spin–orbit levels of a strained layer in the DFT code, 2 runs (20 atoms): 81 to 154 s each on 16 vCPUs (AMD EPYC).", "r²SCAN relaxation of a strained layer in the DFT code, 2 runs (20 atoms): 23 to 38 s each on 16 vCPUs (AMD EPYC).", "r²SCAN bands and permittivity of a strained layer in the DFT code (20 atoms): 263 s on 16 vCPUs (AMD EPYC).", "r²SCAN relaxation of the superlattice (120 atoms): 269 s on 16 vCPUs (AMD EPYC)."]}